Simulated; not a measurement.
{"formula": "Ba2CoF6", "space_group": "P-1", "property": "lattice thermal conductivity", "of": {"temperature_K": 600}, "method": {"name": "the phonons' Boltzmann equation with three-phonon, four-phonon and isotope scattering but none by spins, and wave-like tunnelling between branches, on forces from r²SCAN+U", "program": "The DFT code, phono3py 4.13 and FourPhonon 1.3, with our own scripts for the force constants", "known_error": "In our tests near 300 K, some in PBEsol, crystals that were too anharmonic for this method or had imaginary modes came out at 0.3 to 4 times the measured value."}, "notes": ["The crystal is taken as perfectly ordered, and any mixing of its elements on one kind of site, as in a solid solution, would usually lower the conductivity, and greatly if their masses differ widely.", "The forces are those of the ferrimagnetic state that was calculated, at 0 K. Heat that the spins carry is left out, and so is their scattering of phonons. That scattering would lower the lattice's part, above all where the spins are disordered. In our test at 300 K, MnF₂, MnO and MnTe, and NiO and Fe₂O₃ with a U, came out at 0.7 to 1.4 times their measured conductivities, but Cr₂O₃ at 3.4 times.", "An element's sites are numbered in the order in which the structure lists them.", "Wavevectors q are in the reciprocal axes of the conventional cell.", "The remaining notes are on the crystal's structure and ground state.", "The crystal's structure is within 0.1 Å of space group Cmce.", "In our tests on five chlorides and bromides, the gap in r²SCAN with a U was up to 1.5 eV too narrow. We have tested no fluoride, whose gap may be several eV too narrow.", "r²SCAN+U can choose the wrong magnetic order, or give one to a crystal that really has none.", "With a U, an order of the d orbitals can distort a crystal far more than it really does."], "caution": "Some of these results are doubtful; see the notes after them.", "structure": {"cell": {"a": 5.771, "b": 5.772, "c": 8.658, "alpha": 109.36, "beta": 90.04, "gamma": 90.17}, "sites": [["Ba", "2i", 0.0014, 0.3468, 0.6961], ["Ba", "2i", 0.4995, 0.1516, 0.3018], ["Co", "1a", 0, 0, 0], ["Co", "1e", 0.5, 0.5, 0], ["F", "2i", 0.0017, 0.1195, 0.2403], ["F", "2i", 0.1982, 0.6982, 0], ["F", "2i", 0.2499, 0.5017, 0.4997], ["F", "2i", 0.2505, 0.0013, 0.5001], ["F", "2i", 0.3055, 0.1931, 0.9974], ["F", "2i", 0.4994, 0.3816, 0.7599]], "relaxed_in": "r²SCAN+U (U = 2.3 eV on Co)", "starting_structure": "a guess, made by putting other elements into another crystal's structure, and relaxing or resizing it with learned potentials"}, "values": {"conductivity_W_per_m_K": null}, "ground_state": {"method": "r²SCAN+U", "program": "dft", "energy_above_hull_meV_per_atom": 2, "magnetic_order": "ferrimagnetic"}, "notes_on_the_results": {"notes": ["Those differ slightly, which adds to the error of any difference between the runs, and can by itself fail a check.", "The conductivity isn't settled, since in displacements as large as thermal motion's at 600 K the cubic forces are 32.9% of the harmonic ones, and we trust force constants of the lattice at rest only up to 30%. The fitted force constants give no imaginary phonon.", "Its phonons' widths are on average 18.0% of their frequencies, counting none as over 100%, where we trust this perturbation theory only up to 8%. Without four-phonon scattering, whose calculated rates are unsure once they are so high, the mean width would be 11.7%. The solution itself came to 0.92 W/(m K), as a mean over directions. That and the figures below may be far off, and count as no values. In our tests, crystals that were too anharmonic mostly came out at 0.4 to 0.9 times their measured conductivities, but CuI at 4 times. The force constants were fitted to the forces in 142 randomly displaced supercells, with Born charges found by perturbation theory with PBEsol+U, on the crystal as relaxed in that, with a U of 3.32 eV on Co.", "By direction, the solution came to 1.02 W/(m K) along a, 1.00 along b and 0.77 along c, and its principal values are 0.74, 1.00 and 1.02. The lowest lies 3° from the normal to a and b.", "The heat capacity is 2.67 MJ/(m³ K). In displacements as large as classical thermal motion's, the cubic forces are 33% of the harmonic ones. The strongest bonds set that figure, which says little of a loosely held atom. Over all the modes, most of which carry little heat, the phonons' widths are on average 18.0% of their frequencies, and would be 11.7% without four-phonon scattering. Four-phonon collisions make 28% of the scattering of those that carry the heat.", "Half of the heat is carried by phonons below 44 cm⁻¹, and nine tenths below 273, in a spectrum that reaches 508. Half is carried by free paths of over 3.0 nm, in modes that hold 0.81% of the heat capacity. Half is carried by phonons that are faster than 2.1 km/s, and half by those that live longer than 1.5 ps. These medians follow whichever modes still carry the heat, so more scattering can raise them.", "By frequency, in steps of 50 cm⁻¹ from zero, the shares of the heat are 56, 14, 6, 2, 8, 6 and 4%, with 4% above 350. By branch, counted from the lowest at each wavevector, the first 6 carry 20, 26, 15, 2, 1 and 1%, and the other 48 together 34%.", "These are the 8 modes with the largest shares of the heat on this mesh of 405 wavevectors, each with its number of equivalent wavevectors, its frequency, speed and lifetime, and their joint share: branch 2 at q = (1/9, 0, 0), ×2, 18 cm⁻¹, 2.7 km/s, 18 ps, 3.8%; branch 3 at q = (0, 0, 1/5), ×2, 34 cm⁻¹, 4.1 km/s, 5.8 ps, 3.5%; branch 2 at q = (0, 1/9, 0), ×2, 19 cm⁻¹, 2.7 km/s, 14 ps, 3.0%; branch 1 at q = (1/9, 0, 0), ×2, 16 cm⁻¹, 2.4 km/s, 12 ps, 2.1%; branch 2 at q = (0, 1/9, −1/5), ×2, 23 cm⁻¹, 2.5 km/s, 8.2 ps, 1.9%; branch 3 at q = (1/9, 0, 0), ×2, 28 cm⁻¹, 4.2 km/s, 3.4 ps, 1.8%; branch 1 at q = (0, 1/9, 0), ×2, 15 cm⁻¹, 2.4 km/s, 9.9 ps, 1.7%; branch 3 at q = (0, 1/9, 0), ×2, 29 cm⁻¹, 4.2 km/s, 2.9 ps, 1.5%. The modes nearest Γ also stand for the longer waves that the mesh misses, so their shares, and those of the lowest frequencies, depend on the mesh. The four-phonon rates are sampled at random, so the lifetime and share of a mode that is scattered mostly that way can be far off.", "It would be 21% higher without four-phonon scattering, the same with one isotope of each element, and the same by relaxation times, which treat every collision as resisting the flow. Tunnelling between modes gives 54% of it, or 0.49 W/(m K), which is left out of the shares of the heat above. Our own correction for the longest sound waves, which phono3py's mesh samples poorly, gives 7% of the conductivity. In grains of 100 nm, whose walls scatter every phonon, it is 0.88 W/(m K), or 96% as much. That includes 0.49 W/(m K) of tunnelling, which was calculated again with the walls' scattering added to the modes' widths. Of the heat in those grains, tunnelling aside, half is carried below 48 cm⁻¹ and nine tenths below 282, and the lowest three branches carry 58%. With tunnelling, the conductivity within such a grain is 0.97 W/(m K) along a, 0.96 along b and 0.74 along c. Tunnelling isn't calculated again for the mean values without four-phonon scattering and with one isotope of each element, but is held at 0.49 W/(m K).", "By the fitted force constants, the lowest optical mode at Γ is 55 cm⁻¹, with 88% of its kinetic energy on F (24% on F6 and 24% on F2) and 12% on Ba; and the lowest mode of the waves that double the cell, at q = (0, 0, 1/2), is 38 cm⁻¹, moving the atoms mostly along a, with 82% of its kinetic energy on Ba (41% on Ba2 and 41% on Ba1) and 18% on F. Under 40 cm⁻¹ the fit can be off by tens of cm⁻¹, and can hide a weak instability. A mode can be low because its atoms are heavy, so these shares needn't show which atom is held most loosely.", "At 600 K its phonons are strongly damped. Heat then also shifts their frequencies, which is left out, and can change the value by a third or more.", "A separate calculation of its harmonic spectrum, by frozen waves, found no imaginary mode at its own wavevectors.", "The remaining notes are on the crystal's structure and ground state.", "The crystal's relaxation began in space group Cmce with 18 atoms in the primitive cell, and didn't keep that symmetry.", "Its opposed Co moments are equal, as in an antiferromagnet, and it counts as ferrimagnetic only because no symmetry relates their sites."]}, "run_times": {"this_property": ["Drawing of randomly displaced supercells: 2 s on 4 vCPUs (AMD EPYC).", "r²SCAN+U single point, 142 runs (spin-polarised): from 11 s (54 atoms, 4 k-points) to 11 min (90 atoms, 6 k-points) on 16 vCPUs, summing to 3.9 h.", "r²SCAN+U single point (90 atoms, 4 k-points, spin-polarised): 3.9 min on 32 vCPUs (Intel Xeon).", "r²SCAN+U single point, 3 runs (spin-polarised): from 6.9 min (54 atoms, 6 k-points) to 20 min (90 atoms, 2 k-points) on 16 vCPUs, summing to 37 min.", "PBEsol+U single point, 4 runs (18 atoms, spin-polarised): from 11 s (24 k-points, light settings) to 49 s (36 k-points) on 4 vCPUs (Intel Xeon), summing to 1.9 min.", "PBEsol+U search for the lowest filling of the orbitals, 2 runs (18 atoms, 12 k-points, spin-polarised, light settings): 26 s to 4.0 min each on 4 vCPUs (Intel Xeon).", "PBEsol+U relaxation, 2 runs (18 atoms, spin-polarised): 25 s (36 k-points, 7 steps) and 28 s (160 k-points, 2 steps) on 16 vCPUs (Intel Xeon).", "PBEsol+U single point with band energies, 2 runs (18 atoms, 160 k-points, spin-polarised): 15 s (bands at 78 k-points) and 56 s (bands at 155 k-points) on 16 vCPUs.", "PBEsol+U DFPT permittivity and Born charges with their ground state (18 atoms, 36 k-points, further k-points of its own for the field's response, spin-polarised): 3.3 min on 16 vCPUs (Intel Xeon).", "phono3py and FourPhonon, phonon Boltzmann transport with three-phonon scattering and randomly sampled four-phonon processes, after a fit of force constants to given forces (18 atoms, 405 three-phonon q-points): 11 min on 16 vCPUs (AMD EPYC).", "Together these used 79 vCPU-hours."]}}